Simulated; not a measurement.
{"formula": "Ag2OsBr6", "space_group": "R-3", "property": "one free layer's structure and bands, and the energy to peel it off the crystal", "method": {"name": "r²SCAN+rVV10, with HSE06 for the gap that is marked so", "program": "dft", "known_error": "Layers with moments or a Hubbard U are all but untested against measurement, and in our tests of r²SCAN+rVV10 on others its exfoliation energies lay within the wide scatter of measurements for three crystals and 35% under the one measurement for a fourth, the gaps of 11 monolayers were on average a fifth narrower than tunnelling spectra give on a substrate (which itself narrows them), and the ionisation energies of three dichalcogenides were within 0.15 eV of the usual values on a substrate, so that with the narrow gaps their affinities came out 0.4 to 0.6 eV too large, while wide-gap BN's ionisation energy was 1.5 eV too small. Those tests were all without HSE06."}, "notes": ["The gap is called direct or indirect in the zone of the layer's magnetic cell.", "X lies along the layer's a, and Y along its b.", "Here k is in the reciprocal vectors of the layer's cell.", "The layer's other figures leave out spin–orbit coupling.", "The free layer keeps the order of spins that it has within the crystal, and no other was tried.", "The crystal's spins or orbitals distort it. The bulk structure given here averages that out, but the layer keeps it, and its strain and contacts are counted from the distorted crystal.", "The shortest contact between the crystal's layers is Br–Br.", "The layer was relaxed with about 14 Å of vacuum between its images, keeping its symmetry, and wasn't tested for distortions or unstable vibrations. Its cell is converged to about 0.3% by its stress, with any steps made between relaxations in fixed cells.", "The space group and the ground state are the bulk crystal's, as are the sizes of the errors in the later notes, though their warnings about the method hold for the layer too.", "The remaining notes are on the crystal's structure and ground state.", "Without a U, the gap in r²SCAN+rVV10 of a compound with moments on an open d shell can be several times too narrow.", "The magnetic orders were compared without spin–orbit coupling, which is strong on Os, and can change which is lowest.", "r²SCAN+rVV10 can choose the wrong magnetic order, or give one to a crystal that really has none."], "caution": "Some of these results are doubtful; see the notes after them.", "structure": {"free_layer": {"layer_group_in_its_standard_setting": "p-1", "cell": {"a": 6.89, "b": 11.913, "gamma": 90.07}, "columns": ["element", "x", "y", "height_Å", "moment_within_its_sphere_μB"], "atoms": [["Ag", 0.258, 0.4149, -0.023, 0.01], ["Ag", 0.758, 0.9149, -0.023, -0.01], ["Ag", 0.242, 0.0851, 0.023, 0.01], ["Ag", 0.742, 0.5851, 0.023, -0.01], ["Os", 0.25, 0.75, 0.0, -1.15], ["Os", 0.75, 0.25, 0.0, 1.15], ["Br", 0.4003, 0.6048, -1.482, -0.01], ["Br", 0.9003, 0.1048, -1.482, 0.01], ["Br", 0.4574, 0.2507, -1.473, 0.04], ["Br", 0.9574, 0.7508, -1.473, -0.04], ["Br", 0.3976, 0.8987, -1.409, -0.03], ["Br", 0.8976, 0.3987, -1.409, 0.03], ["Br", 0.1024, 0.6013, 1.409, -0.03], ["Br", 0.6024, 0.1013, 1.409, 0.03], ["Br", 0.0426, 0.2492, 1.473, 0.04], ["Br", 0.5426, 0.7492, 1.473, -0.04], ["Br", 0.0997, 0.8952, 1.482, -0.01], ["Br", 0.5997, 0.3952, 1.482, 0.01]], "relaxed_in": "r²SCAN+rVV10"}, "bulk_crystal": {"cell": {"a": 6.862, "c": 17.364}, "sites": [["Ag", "6c", 0, 0, 0.3075], ["Os", "3a", 0, 0, 0], ["Br", "18f", 0.0307, 0.3104, 0.0829]], "relaxed_in": "r²SCAN+rVV10", "starting_structure": "a calculated one, made by putting other elements into a structure from the Materials Project or the Crystallography Open Database and relaxing it with the learned potential PET-OMat"}}, "values": {"exfoliation_energy_meV_per_Å2": 15.9, "exfoliation_energy_meV_per_atom": 72, "layer_band_gap_eV": 0.4, "layer_gap_is_direct": null, "layer_least_direct_gap_eV": 0.41, "layer_least_direct_gap_at": "a point 0.5 of the way from Γ to S", "layer_band_gap_hse06_eV": 1.34, "layer_band_gap_with_spin_orbit_eV": 0.31, "layer_ionisation_energy_eV": 6.14, "layer_electron_affinity_eV": 5.74, "layer_magnetic_order": "antiferromagnetic", "layer_thickness_between_outermost_nuclei_Å": 2.96, "layer_strain_when_freed_percent": {"least": 0.0, "greatest": 0.7}, "layer_spacing_in_the_crystal_Å": 5.79, "shortest_contact_between_layers_Å": 3.69}, "ground_state": {"method": "r²SCAN+rVV10", "program": "dft", "energy_above_hull_meV_per_atom": 2, "magnetic_order": "antiferromagnetic"}, "notes_on_the_results": {"notes": ["The layer's gap comes out indirect, with its valence top at a point near k = (0.26, 0.22) and its conduction bottom at Y, but by under 0.1 eV, too little for the method to settle.", "In HSE06, by the DFT code, at the same positions and without spin–orbit coupling, the layer's gap is 1.34 eV. The crystal's gap in HSE06 is 1.17 eV.", "In the DFT code's r²SCAN+rVV10, the layer's gap is 0.31 eV with spin–orbit coupling and 0.40 eV without. The gaps alone don't show whether it has inverted the bands. The run with the coupling was started with the spins along the layer's normal.", "The cell given is the layer's magnetic one, with 2 times the area of its chemical cell.", "Another pattern of opposed spins may be lower in the crystal.", "The remaining notes are on the crystal's structure and ground state.", "The crystal's relaxation moved far from the starting structure.", "In its magnetic order, a distortion strains the crystal by up to 0.5% and shifts atoms by up to 0.04 Å, which is averaged out in the structure that is given."]}, "run_times": {"this_property": ["r²SCAN+rVV10 single point, 10 runs (18 atoms, spin-polarised): from 76 s (15 k-points, cell with vacuum) to 4.6 min (105 k-points) on 4 vCPUs, summing to 26 min.", "r²SCAN+rVV10 single point (18 atoms, 105 k-points, spin-polarised): 4 s on one H100 GPU.", "r²SCAN+rVV10 single point (18 atoms, 15 k-points, spin-polarised, cell with vacuum): 48 s on 16 vCPUs (Intel Xeon).", "r²SCAN+rVV10 relaxation in a fixed cell, 5 runs (18 atoms, 15 k-points, spin-polarised, cell with vacuum): from 23 s (4 steps) to 58 s (7 steps) on 16 vCPUs, summing to 4.0 min.", "r²SCAN+rVV10 single point with band energies, 5 runs (18 atoms, spin-polarised, cell with vacuum): from 80 s (12 k-points, bands at 16 k-points) to 2.9 min (15 k-points, bands at 129 k-points) on 16 vCPUs (Intel Xeon), summing to 11 min.", "HSE06 single point with band energies (18 atoms, 4 k-points, bands at 8 k-points, spin-polarised, cell with vacuum): 5.1 min on 32 vCPUs (Intel Xeon).", "HSE06 single point with band energies (18 atoms, 18 k-points, bands at 3 k-points, spin-polarised): 77 s on 16 vCPUs (AMD EPYC).", "r²SCAN+rVV10+SOC single point with band energies, 2 runs (18 atoms, 12 k-points, cell with vacuum): 1.9 min (with a search for the band edges over many further k-points) and 2.8 min (bands at 16 k-points) on 16 vCPUs (Intel Xeon).", "Together these used 10 vCPU-hours and 4 s of an H100."]}}